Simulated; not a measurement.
{"formula": "Tm(OH)2Cl", "space_group": "P2_1/m", "property": "phonon spectrum", "method": {"name": "harmonic phonons by finite displacements in r²SCAN+rVV10", "program": "Our DFT code for the forces and phonopy 4.13 for the interpolation, with our own scripts for the force constants and sums", "known_error": "In our tests of r²SCAN on insulators without moments, the highest optical frequency at Γ, without any longitudinal shift, was typically 1.3% from the measured one (91 crystals) and the entropy at 298 K 1.2% (62), with nine in ten within about 6 and 4%, but one soft polar mode was 30% too low."}, "notes": ["The force constants are from frozen waves at 10 distinct wavevectors, on a superlattice that is at least 13 Å across.", "The LO–TO splitting is from Born charges and ε∞ found by perturbation theory in our DFT code with r²SCAN.", "The optical frequencies at Γ are without the shift of the longitudinal modes.", "The sums over the modes are given whether or not the crystal survives to each temperature, and leave out anharmonicity and thermal expansion.", "The sums also lack the part of the 4f electrons that are held in the core.", "An instability between the calculated wavevectors could be missed, as could a weak one to a uniform strain.", "The Debye temperature is that of a Debye spectrum with the same mean frequency, and can lie far from the usual one, which rests on the sound waves.", "The dispersion's lines are in the reciprocal axes of the conventional cell, and run from Γ up to the wave that doubles the primitive cell. A point with * is interpolated, which is least sure for the lowest branches, and can make a real mode imaginary. At ζ = 0 the longitudinal modes have their shift for that direction.", "Wavevectors q are in the reciprocal axes of the conventional cell.", "Our tests of these vibrations against measurement had no crystal with a partly filled 4f shell in the core.", "The remaining notes are on the crystal's structure and ground state.", "Tm is calculated as trivalent, with its 4f electrons held in the core, so their moment and levels are left out. Its PAW file is pslibrary's, regenerated with an added f projector that was set by agreement with VASP.", "Tm's empty 4f level may really lie below the conduction band, and narrow the gap.", "The gap in r²SCAN+rVV10 is usually too narrow, unless a real 4f level lies inside it."], "values": {"has_imaginary_modes": false, "highest_frequency_cm-1": 3714, "optical_frequencies_at_gamma_cm-1": [107, 108, 116, 132, 148, 158, 167, 190, 209, 277, 294, 328, 332, 333, 369, 385, 400, 408, 438, 458, 484, 590, 624, 745, 746, 750, 757, 826, 849, 3672, 3672, 3687, 3690], "highest_longitudinal_frequency_at_gamma_cm-1": 3714, "frequencies_at_zone_boundary_cm-1": {"q = (0, 0, 1/2)": [34, 43, 73, 102, 102, 120, 133, 145, 156, 169, 213, 232, 277, 294, 326, 332, 334, 374, 385, 398, 427, 437, 459, 497, 597, 617, 742, 744, 753, 761, 836, 851, 3672, 3674, 3693, 3712], "q = (1/2, 0, 0)": [47, 61, 80, 80, 125, 132, 140, 141, 141, 162, 192, 208, 278, 313, 317, 343, 356, 377, 388, 389, 433, 435, 472, 478, 601, 611, 752, 752, 769, 812, 826, 837, 3673, 3674, 3687, 3691], "q = (1/2, 0, 1/2)": [58, 79, 81, 85, 125, 128, 131, 138, 144, 151, 187, 213, 281, 312, 319, 343, 354, 374, 388, 394, 429, 431, 471, 473, 597, 617, 747, 755, 765, 800, 829, 833, 3672, 3675, 3695, 3698], "q = (0, 1/2, 0)": [73, 73, 123, 123, 139, 139, 178, 178, 183, 183, 201, 201, 278, 278, 337, 337, 352, 352, 398, 398, 440, 440, 458, 458, 661, 661, 706, 706, 812, 812, 862, 862, 3676, 3676, 3678, 3678], "q = (1/2, 1/2, 1/2)": [76, 76, 112, 112, 135, 135, 178, 178, 182, 182, 205, 205, 289, 289, 311, 311, 365, 365, 403, 403, 414, 414, 474, 474, 669, 669, 682, 682, 806, 806, 885, 885, 3675, 3675, 3679, 3679], "q = (0, 1/2, 1/2)": [81, 81, 122, 122, 141, 141, 172, 172, 181, 181, 202, 202, 274, 274, 338, 338, 357, 357, 395, 395, 438, 438, 458, 458, 657, 657, 703, 703, 818, 818, 862, 862, 3675, 3675, 3679, 3679], "q = (1/2, 1/2, 0)": [84, 84, 112, 112, 130, 130, 183, 183, 183, 183, 201, 201, 289, 289, 310, 310, 367, 367, 402, 402, 412, 412, 476, 476, 672, 672, 683, 683, 806, 806, 882, 882, 3675, 3675, 3679, 3679]}, "dispersion_cm-1": {"(ζ, 0, 0)": {"ζ = 0": [0, 0, 0, 107, 108, 132, 143, 148, 158, 167, 190, 209, 277, 328, 333, 333, 334, 385, 392, 400, 422, 438, 458, 484, 590, 624, 745, 746, 757, 818, 828, 849, 3672, 3675, 3689, 3690], "ζ = 1/4*": [28, 43, 56, 102, 103, 135, 138, 146, 156, 164, 191, 209, 277, 319, 320, 340, 351, 379, 387, 392, 432, 437, 464, 482, 594, 619, 748, 756, 756, 816, 827, 844, 3673, 3674, 3688, 3690], "ζ = 1/2": [47, 61, 80, 80, 125, 132, 140, 141, 141, 162, 192, 208, 278, 313, 317, 343, 356, 377, 388, 389, 433, 435, 472, 478, 601, 611, 752, 752, 769, 812, 826, 837, 3673, 3674, 3687, 3691]}, "(0, ζ, 0)": {"ζ = 0": [0, 0, 0, 107, 108, 116, 148, 158, 164, 167, 190, 209, 295, 313, 328, 333, 363, 369, 385, 400, 408, 438, 458, 484, 624, 713, 745, 748, 750, 757, 826, 849, 3672, 3672, 3687, 3690], "ζ = 1/4*": [50, 72, 94, 119, 122, 149, 149, 158, 180, 186, 186, 198, 294, 301, 311, 341, 351, 360, 397, 404, 424, 432, 454, 476, 638, 694, 704, 722, 789, 809, 843, 847, 3673, 3673, 3683, 3684], "ζ = 1/2": [73, 73, 123, 123, 139, 139, 178, 178, 183, 183, 201, 201, 278, 278, 337, 337, 352, 352, 398, 398, 440, 440, 458, 458, 661, 661, 706, 706, 812, 812, 862, 862, 3676, 3676, 3678, 3678]}, "(0, 0, ζ)": {"ζ = 0": [0, 0, 0, 107, 108, 121, 132, 148, 158, 167, 209, 250, 277, 295, 328, 333, 333, 369, 385, 400, 424, 438, 458, 500, 590, 624, 745, 746, 750, 757, 835, 849, 3672, 3672, 3690, 3714], "ζ = 1/4*": [24, 29, 51, 105, 105, 120, 132, 147, 157, 167, 210, 242, 277, 294, 327, 332, 334, 371, 385, 399, 426, 438, 458, 498, 593, 621, 744, 744, 752, 759, 836, 850, 3672, 3673, 3692, 3713], "ζ = 1/2": [34, 43, 73, 102, 102, 120, 133, 145, 156, 169, 213, 232, 277, 294, 326, 332, 334, 374, 385, 398, 427, 437, 459, 497, 597, 617, 742, 744, 753, 761, 836, 851, 3672, 3674, 3693, 3712]}}, "density_of_states": {"bin_width_cm-1": 200, "percent_of_modes": [30, 23, 13, 14, 8, 0, 0, 0, 0, 0, 0, 0, 0, 0, 0, 0, 0, 0, 11]}, "mean_frequency_cm-1": 748, "mean_frequency_by_element_cm-1": {"Tm": 131, "O": 446, "H": 1647, "Cl": 173}, "debye_temperature_of_the_mean_frequency_K": 1435, "widest_gap_cm-1": 2786, "branch_groups": [{"branches": 12, "range_cm-1": [0, 250], "kinetic_energy_percent": {"Cl": 48, "Tm": 47}}, {"branches": 12, "range_cm-1": [274, 500], "kinetic_energy_percent": {"O": 89}}, {"branches": 8, "range_cm-1": [590, 885], "kinetic_energy_percent": {"H": 93}}, {"branches": 4, "range_cm-1": [3671, 3714], "kinetic_energy_percent": {"H": 94}}], "zero_point_energy_meV_per_atom": 139.2, "vibrational_free_energy_meV_per_atom": {"50 K": 139, "100 K": 137, "200 K": 129, "298 K": 114, "600 K": 36, "1000 K": -115}, "vibrational_entropy_J_per_K_mol_atoms": {"50 K": 1.4, "100 K": 4.9, "200 K": 11.8, "298 K": 17.7, "600 K": 30.7, "1000 K": 41.5}, "isochoric_heat_capacity_J_per_K_mol_atoms": {"50 K": 3.0, "100 K": 7.2, "200 K": 13.0, "298 K": 16.4, "600 K": 20.3, "1000 K": 21.8}, "isochoric_specific_heat_at_298_K_J_per_g_K": 0.412, "mean_on_site_force_constant_N_per_m": {"Tm": 235, "O": 394, "H": 274, "Cl": 70}, "rms_displacement_along_one_axis_at_298_K_Å": {"Tm": 0.077, "O": 0.086, "H": 0.158, "Cl": 0.102}, "rms_displacement_along_one_axis_at_0_K_Å": {"Tm": 0.032, "O": 0.056, "H": 0.137, "Cl": 0.055}, "rms_displacement_by_axis_at_298_K_Å": {"Tm": {"a": 0.072, "b": 0.064, "c": 0.087}, "O": {"a": 0.082, "b": 0.087, "c": 0.088}, "H": {"a": 0.165, "b": 0.182, "c": 0.123}, "Cl": {"a": 0.111, "b": 0.096, "c": 0.093}}}, "structure": {"cell": {"a": 6.102, "b": 3.512, "c": 6.523, "beta": 105.54}, "sites": [["Tm", "2e", 0.2183, 0.25, 0.3917], ["O", "2e", 0.0454, 0.25, 0.6603], ["O", "2e", 0.6048, 0.25, 0.408], ["H", "2e", 0.1375, 0.25, 0.8066], ["H", "2e", 0.6255, 0.25, 0.2658], ["Cl", "2e", 0.7281, 0.25, 0.9256]], "relaxed_in": "r²SCAN+rVV10", "starting_structure": "a measured one from the Crystallography Open Database"}, "ground_state": {"method": "r²SCAN+rVV10", "program": "our DFT code", "energy_above_hull_meV_per_atom": 0, "magnetic_order_without_4f_moments": "none"}, "notes_on_the_results": {"notes": ["The zone's boundary is listed only where a wave doubles the cell. The softest mode there has 83% of its kinetic energy on Tm and 13% on O, and moves the atoms mostly along a."]}, "run_times": {"this_property": ["Our DFT code, r²SCAN+rVV10 single point, 25 runs (12 atoms, 96 k-points): 14 to 19 s each on 4 vCPUs (AMD EPYC), summing to 7.3 min.", "Our DFT code, r²SCAN+rVV10 single point, 108 runs: from 7 s (24 atoms, 48 k-points) to 32 s (48 atoms, 24 k-points) on 16 vCPUs, summing to 24 min.", "Our DFT code, r²SCAN DFPT permittivity and Born charges with their ground state (12 atoms, 72 k-points, 288-point k-mesh for the field's response in a reduced basis, 576-point k-mesh for the sum of the electric susceptibility): 53 s on 16 vCPUs (AMD EPYC).", "phonopy, phonon spectrum and thermal properties from given force constants (12 atoms): 4 s on 4 vCPUs (AMD EPYC).", "phonopy, phonon density of states from given force constants (12 atoms): 2 s on 4 vCPUs (AMD EPYC).", "phonopy, phonon dispersion from given force constants (12 atoms): 2 s on 4 vCPUs (AMD EPYC).", "Together these used 7.1 vCPU-hours."]}}